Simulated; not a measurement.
{"formula": "Y3Ir2", "space_group": "I4/mcm", "property": "surface energy and work function", "of": {"face": "(0 0 1)", "terminations": ["YIr, with 4 Y at 1.41 Å beneath it as cut", "4 Y, with 2 Ir at 0.12 Å beneath it as cut"]}, "method": {"name": "r²SCAN on a slab", "program": "dft", "known_error": "In our r²SCAN tests, work functions were 0.2 eV too low on average and up to 0.7 (37 faces of 16 crystals), and five elements' mean surface energies within 21% of measurement; compounds' are untested."}, "notes": ["The surface stress is rough: in our test on one face of a metal, it went from 0.8 to 1.9 N/m with the mesh and the thickness.", "The cut breaks 22.2 Y–Ir (2.89 to 3.41 Å), 20.6 Y–Y (3.34 to 3.66 Å) and 1.6 Ir–Ir (2.93 Å) bonds per nm², for the two new faces together.", "The slab's two sides differ, so its energy and stress are their means, and any pair of numbers is in the order of the terminations.", "The slab is bare and stoichiometric. A learned potential (PET-OMat) chose its cut and starting positions, from which r²SCAN relaxed it, with its middle held. A reconstruction may have been missed, and no other thickness was tried.", "The values leave out spin–orbit coupling."], "structure": {"cell": {"a": 11.236, "c": 25.142}, "sites": [["Y", "4b", 0, 0.5, 0.25], ["Y", "8g", 0, 0.5, 0.1129], ["Y", "8h", 0.15, 0.65, 0], ["Y", "32m", 0.075, 0.2041, 0.0716], ["Y", "32m", 0.0798, 0.2107, 0.3061], ["Ir", "4a", 0, 0, 0.25], ["Ir", "4c", 0, 0, 0], ["Ir", "8f", 0, 0, 0.1336], ["Ir", "8h", 0.4039, 0.9039, 0], ["Ir", "16l", 0.1544, 0.6544, 0.311], ["Ir", "16l", 0.1793, 0.6793, 0.1062]], "relaxed_in": "r²SCAN", "starting_structure": "a calculated one from the Materials Project", "slab": {"atoms": 70, "thickness_A": 12.6, "surface_cell": {"a": 11.24, "b": 11.24, "gamma": 90.0}}}, "values": {"mean_surface_energy_J_per_m2": 1.22, "work_function_eV": [3.03, 2.9], "mean_tensile_surface_stress_averaged_over_directions_N_per_m": 0.5, "outer_atoms_move_out_from_slab_middle_A": [{"Y": -0.15, "Ir": -0.28}, {"Y": 0.01}]}, "ground_state": {"method": "r²SCAN", "program": "dft", "energy_above_hull_meV_per_atom": 22, "magnetic_order": "none"}, "notes_on_the_results": {"notes": ["Another cut of this face gives 1.21 J/m²."]}, "run_times": {"this_property": ["The learned potential PET-OMat, first guess at the structure, which DFT may not use (70 atoms): 12 s on 4 vCPUs (AMD EPYC).", "The learned potential PET-OMat, screening and relaxations of candidate slabs, 6 runs: from 9 s (at most 112 atoms) to 5.9 min (at most 149 atoms, 5 faces) on 16 vCPUs (AMD EPYC), summing to 13 min.", "r²SCAN relaxation in a fixed cell, 4 runs (cell with vacuum): from 2.9 min (70 atoms, 16 k-points, 6 steps) to 9.4 min (140 atoms, 9 k-points, 6 steps) on 16 vCPUs, summing to 23 min.", "r²SCAN relaxation in a fixed cell, 2 runs (140 atoms, 12 k-points, cell with vacuum): 13 min (6 steps) and 17 min (10 steps) on 32 vCPUs (Intel Xeon).", "r²SCAN single point, 9 runs: from 93 s (70 atoms, 25 k-points, cell with vacuum) to 22 min (140 atoms, 20 k-points, cell with vacuum) on 16 vCPUs (Intel Xeon), summing to 72 min.", "Together these used 44 vCPU-hours.", "These runs were for 6 cuts of its faces together."]}}